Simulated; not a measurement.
{"formula": "WSeS", "space_group": "P-6m2", "property": "large polarons", "method": {"name": "r²SCAN+rVV10, by Fröhlich's model and Feynman's solution of it, from the band masses, the Born charges and the vibrations at Γ, with the response to a field in r²SCAN", "program": "dft", "known_error": "In our tests on six simple semiconductors and halides, the electrons' coupling lay within 20% of the value that follows from measurements in five (listed by Devreese, arXiv:cond-mat/0004497) and was half of it in CuCl (whose measured phonon we took from memory), and holes, edges of d or f bands and compounds of Pb, Bi or Po weren't tested."}, "notes": ["Spin–orbit coupling is left out. Where the edge is made of the p, d or f levels of W or Se, it can change a mass severalfold, and the other values change with the mass.", "Masses are in electron masses, at the polar phonons' energy from each band edge, and α is the Fröhlich coupling. The model leaves out short-range forces, which can trap a carrier whatever its α.", "The remaining notes are on the crystal's structure and ground state.", "With spin–orbit coupling a gap in r²SCAN+rVV10 is usually too narrow, so it needn't be nearer the real one than the gap without."], "caution": "Some of these results are doubtful; see the notes after them.", "structure": {"cell": {"a": 3.232, "c": 12.826}, "sites": [["W", "1a", 0, 0, 0], ["W", "1d", "1/3", "2/3", 0.5], ["Se", "2g", 0, 0, 0.3682], ["S", "2h", "1/3", "2/3", 0.1203]], "relaxed_in": "r²SCAN+rVV10", "starting_structure": "a calculated one from the Alexandria database"}, "values": {"electron_frohlich_coupling": 0.011, "electron_polaron_binding_meV": 0.35, "electron_polaron_mass_m_e": 0.44, "hole_frohlich_coupling": 0.011, "hole_polaron_binding_meV": 0.37, "hole_polaron_mass_m_e": 0.73, "mean_longitudinal_polar_phonon_meV": 32}, "ground_state": {"method": "r²SCAN+rVV10", "program": "dft", "energy_above_hull_meV_per_atom": 13, "magnetic_order": "none"}, "notes_on_the_results": {"notes": ["ε∞ is 11.31 and ε₀ is 11.4, and 1/ε∞ − 1/ε₀, as a mean over directions, is 0.000640. The longitudinal polar modes that screen most lie between 31 and 43 meV.", "Electrons, at K: the conductivity mass is 0.44, and α uses ⟨√m⟩² = 0.62. Summed over the polar modes, α is 0.01, and with a mean phonon of 32 meV the length √(ħ/2mω) is 13.8 Å. The polaron is bound by 0.35 meV, and its mass is 0.44. With the band's anisotropy, the coupling is taken to add to the polaron's mass as α = 0.02 would in a round band. By direction and band, the masses run from about 0.28 to 16 or more, so one mass stands for them only roughly.", "Holes, at Γ: the conductivity mass is 0.73, and α uses ⟨√m⟩² = 0.73. Summed over the polar modes, α is 0.01, and with a mean phonon of 32 meV the length √(ħ/2mω) is 12.7 Å. The polaron is bound by 0.37 meV, and its mass is 0.73. Another valley at K, 0.14 eV further from the gap, is left out.", "With so narrow a calculated gap, ε∞ and a light band's mass can be far off, and the polarons' values with them.", "The remaining notes are on the crystal's structure and ground state.", "The crystal's relaxation began in space group P3m1 with 6 atoms in the primitive cell, and ended within 0.03 Å of the higher symmetry of space group P-6m2.", "At its size, the gap in r²SCAN+rVV10 is typically 20 to 40% too narrow, by our tests, and can be under half the real one."]}, "run_times": {"this_property": ["r²SCAN+rVV10 finite-difference Γ-point phonons with their ground state (6 atoms, 300 k-points): 34 s on 16 vCPUs (AMD EPYC).", "r²SCAN DFPT permittivity and Born charges with their ground state (6 atoms, 300 k-points, 300-point k-mesh for the density and further k-points of its own for the field's response): 14 s on 16 vCPUs (AMD EPYC).", "r²SCAN+rVV10 single point with band energies, 5 runs (6 atoms, 300 k-points): from 8 s (bands at 1 k-point) to 13 s (bands at 56 k-points) on 4 vCPUs (AMD EPYC), summing to 52 s.", "Together these used 16 vCPU-minutes."]}}